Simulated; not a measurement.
{"conductor": "W (bcc)", "space_group": "Im-3m (229)", "shape": "a free-standing (110) film", "atoms_in_the_bare_cut's_repeat": "W3", "cover_on_the_upper_face": "O", "nominal_thickness_nm_at_r²SCAN's_lattice": 0.67, "series": ["The (110) films of W (bcc), with O on the upper face", "Covers on the 0.67 nm (110) film of W (bcc)"], "about": "The ballistic conductance counts the channels that are open along the current, with the atoms at rest. It's the most that this perfect periodic structure could pass, with ideal contacts, and isn't a resistivity: a real line conducts far less once it's longer than a mean free path, and roughness can scatter its surface's states most.", "method": "Plane-wave PAW DFT in VASP, in r²SCAN, PBEsol, RPBE and PBEsol+SOC, at 450 eV, with the datasets O and W_sv, about 13 Å of vacuum and no dipole correction. The structure is r²SCAN's, and in PBEsol and RPBE it's scaled evenly to that method's own bulk volume, without being relaxed again. PBEsol+SOC adds spin–orbit coupling to PBEsol's converged potential, without further self-consistency. The self-consistent run, which gives the work function, has a Gaussian smearing of 0.06 eV, and k-points that span 60 Å or more. In its fixed potential we took the bands and their slopes at 1165 k-points in r²SCAN, on a mesh that is 3 times as fine near the Fermi level. Our own script then continued each level linearly across its cell of that mesh, found the chemical potential at 300 K, and averaged the number of open channels over the electrons' energies. The bulk's values are calculated likewise, along the same direction. The nominal thickness is that of a layer that holds the conductor's atoms at the bulk's mean volume for an atom. The adsorption energy is over the bare film and half of a molecule of O2, at 0 K and with no zero-point energy, so a negative one binds. 1 fΩ m² is 10⁻¹⁵ Ω m², and one quantum is 77.5 µS.", "structure_found_by": "It's a flat cut through the crystal. It keeps r²SCAN's bulk lattice along its plane, in the shortest repeat. PBEsol relaxed all its atoms, both as cut and from a shaken start with no symmetry. The shaken one ended no lower, to within 4 meV, so r²SCAN then relaxed the other. Longer repeats and other packings weren't searched, so it needn't be the lowest form, and a real film might reconstruct or break up. One O atom in each 2 of those repeats was then set on the upper face at 6 places in turn, and the whole film was shaken and relaxed in PBEsol. Those ended up to 1.37 eV apart, and r²SCAN relaxed the lowest, in any symmetry that it nearly had and that cost it no energy. Other coverages, other orders and starts beneath the face weren't tried. The cover has one atom in every 2 repeats of the bare film, or 7.0 per nm². It's perfectly ordered, so it changes the bands but scatters nothing. Its atoms lie 3.2 Å apart, in rows that are 4.5 Å apart and run at 55° to [1-1-1] and 0° to [001]. r²SCAN's relaxation has 0.1 eV of smearing, and k-points that span 40 Å or more. With those it also tried a start with parallel moments and one with mixed signs. No moment of 0.1 μB stayed that lowers the cell by 3 meV, so the final runs start with no spin.", "tests": "Our sums gave free electrons' exact conductance within 1% in one, two and three dimensions, but they can miscount at a node or a small gap, usually upwards, unless the mesh there is very fine. Several metals' bulk conductances are within about 1% of those that a second code, our DFT code, gave by another method, and CoSi's and CuAl2's within 3%. A finer mesh moved most tested bulks' by at most about 1%. In seven films, of Cu, Ru, Mo, NiAl, MoP, CoSi and NbAs, a cutoff of 600 eV, 5 Å more vacuum, denser k-points or a finer mesh for the bands moved r²SCAN's conductance by at most 1.1%, its excess energy by 0.4% and its work function by 0.03 eV (0.7%). ", "lab_check": "The conductance hasn't been checked against measurements. The work functions missed our check, on 24 clean faces of ten elements, in films of 1.5 nm or more, against Derry, Kern and Worth's recommended values (as arXiv:1902.07811 quotes them). On average r²SCAN's were 0.28 eV (5.9%) off, PBEsol's 0.20 eV (4.2%) and RPBE's 0.41 eV (8.7%), mostly too low, where our mark was 5%. Their changes between faces were 38 to 43% off, against a mark of 35%, though about 89% had the right sign.", "results": {"r²SCAN": {"ballistic_conductance_along": {"[1-1-1]": {"in_quanta_of_2e2_over_h_per_nm_of_width": 7.19, "per_area_of_the_cross_section_per_fOhm_m2": 0.828, "the_bulk's_per_fOhm_m2": 0.834, "over_the_bulk's": 0.993, "over_the_bare_film's": 0.617, "quanta_with_the_chemical_potential_shifted_by_eV": {"-0.2": 7.87, "-0.1": 7.37, "+0.1": 8.31, "+0.2": 8.79}, "conductivity_over_the_bulk's_if_all_states_had_one_lifetime": 0.548}, "[001]": {"in_quanta_of_2e2_over_h_per_nm_of_width": 6.95, "per_area_of_the_cross_section_per_fOhm_m2": 0.8, "the_bulk's_per_fOhm_m2": 0.875, "over_the_bulk's": 0.913, "over_the_bare_film's": 0.631, "quanta_with_the_chemical_potential_shifted_by_eV": {"-0.2": 7.85, "-0.1": 6.96, "+0.1": 8.16, "+0.2": 8.06}, "conductivity_over_the_bulk's_if_all_states_had_one_lifetime": 0.568}}, "density_of_states_at_the_chemical_potential_per_eV_and_atom_of_the_conductor": 0.679, "the_bulk's_density_of_states": 0.37, "mean_of_the_two_faces'_work_functions_eV": 5.07, "adsorption_energy_eV_per_atom": -4.31}, "PBEsol": {"lengths_scaled_by": 0.9949, "ballistic_conductance_along": {"[1-1-1]": {"in_quanta_of_2e2_over_h_per_nm_of_width": 8.21, "per_area_of_the_cross_section_per_fOhm_m2": 0.95, "the_bulk's_per_fOhm_m2": 0.953, "over_the_bulk's": 0.996, "over_the_bare_film's": 0.636, "quanta_with_the_chemical_potential_shifted_by_eV": {"-0.2": 8.34, "-0.1": 8.05, "+0.1": 9.05, "+0.2": 9.38}, "conductivity_over_the_bulk's_if_all_states_had_one_lifetime": 0.561}, "[001]": {"in_quanta_of_2e2_over_h_per_nm_of_width": 7.89, "per_area_of_the_cross_section_per_fOhm_m2": 0.913, "the_bulk's_per_fOhm_m2": 0.989, "over_the_bulk's": 0.922, "over_the_bare_film's": 0.643, "quanta_with_the_chemical_potential_shifted_by_eV": {"-0.2": 8.37, "-0.1": 7.74, "+0.1": 8.58, "+0.2": 8.38}, "conductivity_over_the_bulk's_if_all_states_had_one_lifetime": 0.588}}, "density_of_states_at_the_chemical_potential_per_eV_and_atom_of_the_conductor": 0.773, "the_bulk's_density_of_states": 0.442, "mean_of_the_two_faces'_work_functions_eV": 5.09, "adsorption_energy_eV_per_atom": -4.32}, "RPBE": {"lengths_scaled_by": 1.008, "ballistic_conductance_along": {"[1-1-1]": {"in_quanta_of_2e2_over_h_per_nm_of_width": 7.73, "per_area_of_the_cross_section_per_fOhm_m2": 0.883, "the_bulk's_per_fOhm_m2": 0.862, "over_the_bulk's": 1.02, "over_the_bare_film's": 0.64, "quanta_with_the_chemical_potential_shifted_by_eV": {"-0.2": 8.08, "-0.1": 7.69, "+0.1": 8.55, "+0.2": 9.01}, "conductivity_over_the_bulk's_if_all_states_had_one_lifetime": 0.564}, "[001]": {"in_quanta_of_2e2_over_h_per_nm_of_width": 7.44, "per_area_of_the_cross_section_per_fOhm_m2": 0.85, "the_bulk's_per_fOhm_m2": 0.901, "over_the_bulk's": 0.943, "over_the_bare_film's": 0.651, "quanta_with_the_chemical_potential_shifted_by_eV": {"-0.2": 8.26, "-0.1": 7.31, "+0.1": 8.15, "+0.2": 8.06}, "conductivity_over_the_bulk's_if_all_states_had_one_lifetime": 0.587}}, "density_of_states_at_the_chemical_potential_per_eV_and_atom_of_the_conductor": 0.791, "the_bulk's_density_of_states": 0.428, "mean_of_the_two_faces'_work_functions_eV": 4.89, "adsorption_energy_eV_per_atom": -3.8}, "PBEsol+SOC": {"lengths_scaled_by": 0.9949, "ballistic_conductance_along": {"[1-1-1]": {"in_quanta_of_2e2_over_h_per_nm_of_width": 7.54, "per_area_of_the_cross_section_per_fOhm_m2": 0.873, "the_bulk's_per_fOhm_m2": 0.869, "over_the_bulk's": 1.0, "over_the_bare_film's": 0.64, "quanta_with_the_chemical_potential_shifted_by_eV": {"-0.2": 7.84, "-0.1": 7.3, "+0.1": 8.35, "+0.2": 8.88}, "conductivity_over_the_bulk's_if_all_states_had_one_lifetime": 0.579}, "[001]": {"in_quanta_of_2e2_over_h_per_nm_of_width": 7.0, "per_area_of_the_cross_section_per_fOhm_m2": 0.811, "the_bulk's_per_fOhm_m2": 0.89, "over_the_bulk's": 0.91, "over_the_bare_film's": 0.619, "quanta_with_the_chemical_potential_shifted_by_eV": {"-0.2": 7.81, "-0.1": 7.04, "+0.1": 7.41, "+0.2": 7.39}, "conductivity_over_the_bulk's_if_all_states_had_one_lifetime": 0.606}}, "density_of_states_at_the_chemical_potential_per_eV_and_atom_of_the_conductor": 0.706, "the_bulk's_density_of_states": 0.411}}, "agreement_on_the_conductance_per_area": {"[1-1-1]": {"range_across_methods_as_percent_of_their_mean": 14, "it_is": "within 3% of the bulk's in at least one method"}, "[001]": {"range_across_methods_as_percent_of_their_mean": 13, "it_is": "below the bulk's in every method"}}, "inside_the_film": {"about": "In r²SCAN. The shares of the conductance along [1-1-1] weigh each state by its projections on the atoms' spheres, which favour d orbitals.", "layers": 3, "spacings_of_the_top_layers_in_the_bulk_and_here_A": [[2.244, 2.211], [2.244, 2.179]], "the_cover": {"atoms_per_nm2": 7.0, "height_over_the_conductor's_highest_atom_A": 1.16, "bonds_within_1.25_times_its_shortest_A": {"W": [2.0, 2.1, 2.1]}, "percent_of_the_conductance": 2.9}, "percent_of_the_conductance_by_layer_from_the_top": [["W2", 34.1], ["W2", 19.0], ["W2", 44.0]]}, "structure_in_r²SCAN": {"repeat_A": [[1.8318, 2.5906, 0.0], [-3.6636, 2.5906, 0.0]], "currents'_directions": {"[1-1-1]": [1.0, 0.0, 0.0], "[001]": [0.577, 0.816, 0.0]}, "atoms_A": [["W", -0.053, 0.001, 7.549], ["W", 0.885, 1.281, 9.711], ["W", 0.038, -0.063, 11.989], ["W", -0.978, 2.598, 7.537], ["W", -0.031, 3.872, 9.733], ["W", -0.929, 2.563, 11.876], ["O", 0.337, 1.669, 13.148]]}, "run_times": ["r²SCAN relaxation of a bulk crystal, in VASP, 2 runs (1 atoms): 13 to 32 s each on 16 vCPUs (AMD EPYC, Intel Xeon).", "r²SCAN bands of a bulk crystal, in VASP (1 atoms): 272 s on 16 vCPUs (AMD EPYC).", "PBEsol relaxation of a bulk crystal, in VASP, 2 runs (1 atoms): 5 to 12 s each on 16 vCPUs (AMD EPYC).", "PBEsol bands of a bulk crystal, in VASP (1 atoms): 67 s on 16 vCPUs (Intel Xeon).", "RPBE relaxation of a bulk crystal, in VASP, 2 runs (1 atoms): 11 to 16 s each on 16 vCPUs (AMD EPYC, Intel Xeon).", "RPBE bands of a bulk crystal, in VASP (1 atoms): 48 s on 16 vCPUs (Intel Xeon).", "PBEsol bands with spin–orbit coupling of a bulk crystal, in VASP (1 atoms): 193 s on 16 vCPUs (Intel Xeon).", "PBEsol relaxation of a film, in VASP, 9 runs (3 to 7 atoms): 45 to 765 s each on 16 vCPUs (AMD EPYC, Intel Xeon).", "r²SCAN relaxation of a film, in VASP, 2 runs (3 to 7 atoms): 88 to 313 s each on 16 vCPUs (AMD EPYC).", "r²SCAN single point of a film, in VASP, 5 runs (3 to 7 atoms): 110 to 444 s each on 16 vCPUs (AMD EPYC, Intel Xeon).", "r²SCAN bands of a film, in VASP, 2 runs (3 to 7 atoms): 2,024 to 3,576 s each on 16 vCPUs (AMD EPYC, Intel Xeon).", "r²SCAN single point of a bulk crystal, in VASP (1 atoms): 51 s on 16 vCPUs (Intel Xeon).", "PBEsol bands of a film, in VASP, 2 runs (3 to 7 atoms): 1,108 to 1,718 s each on 16 vCPUs (AMD EPYC).", "PBEsol single point of a bulk crystal, in VASP (1 atoms): 38 s on 16 vCPUs (Intel Xeon).", "RPBE bands of a film, in VASP, 2 runs (3 to 7 atoms): 863 to 1,814 s each on 16 vCPUs (AMD EPYC, Intel Xeon).", "RPBE single point of a bulk crystal, in VASP (1 atoms): 40 s on 16 vCPUs (Intel Xeon).", "PBEsol bands with spin–orbit coupling of a film, in VASP, 2 runs (3 to 7 atoms): 4,916 to 10,251 s each on 16 vCPUs (AMD EPYC).", "r²SCAN relaxation of a molecule, in VASP, 2 runs (2 atoms): 24 to 63 s each on 16 vCPUs (AMD EPYC).", "r²SCAN single point of a molecule, in VASP (2 atoms): 34 s on 16 vCPUs (AMD EPYC).", "PBEsol single point of a film, in VASP (3 atoms): 49 s on 16 vCPUs (Intel Xeon).", "PBEsol relaxation of a molecule, in VASP, 2 runs (2 atoms): 14 to 30 s each on 16 vCPUs (AMD EPYC).", "PBEsol single point of a molecule, in VASP (2 atoms): 14 s on 16 vCPUs (AMD EPYC).", "RPBE single point of a film, in VASP (3 atoms): 47 s on 16 vCPUs (AMD EPYC).", "RPBE relaxation of a molecule, in VASP, 2 runs (2 atoms): 17 to 28 s each on 16 vCPUs (AMD EPYC).", "RPBE single point of a molecule, in VASP (2 atoms): 13 s on 16 vCPUs (AMD EPYC)."]}